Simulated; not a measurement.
{"property": "core-level binding energies and their shifts (XPS)", "surface": "bare Cu(111)", "species": "H2O2 (hydrogen peroxide), after a reaction on the surface. It is split into 2 × OH (bonded to the surface's Cu). Within the adsorbate 1 O–O bond opened.", "structure_from": "r²SCAN+rVV10 in our DFT code relaxed it, after a search with a learned potential. That search was for the whole adsorbate and met this product on the way, so other products may lie lower, and the barrier to it wasn't calculated. In that functional it lies at -4.04 eV from the clean slab and the free adsorbate.", "series": ["Core levels of the products of the adsorption of oxidants on bare Cu(111), changing the oxidant", "Core levels of the products of the adsorption of H2O2 on the close-packed faces of bare metals, changing the metal", "Core levels of the products of the adsorption of H2O2 on the metals, nitrides and oxides that meet in selective deposition, changing the surface"], "slab": "The slab was cut from the bulk crystal, with 4 atomic layers. The lowest 2 are held at the bulk's places. Here its cell has 64 Cu, 2 O and 2 H in all, on 0.88 nm², which makes 1.14 of the added species per nm².", "definition": "A binding energy is the energy that takes one electron out of that atom's core shell, with the other electrons relaxed and the nuclei held, as in the main line of an X-ray photoelectron spectrum (XPS). It counts from the Fermi level. For a shift from a gas, the clean face's work function is added. A shift is this line less the other, so that a positive one is a higher binding energy. Its initial-state part is the change in the depth of the shell's Kohn–Sham level without a hole, and its final-state part is the rest, which is negative where the hole is better screened. Satellites, multiplets and vibrations are left out.", "method": "Plane-wave PAW DFT in VASP 6.6.1, in r²SCAN, RPBE and PBEsol, all on that one structure, with a cutoff of 450 eV, real-space projectors, Gaussian smearing of 0.15 eV, a shifted 4×4 mesh, and the Coulomb kernel cut off across the vacuum. The PAW files are Cu, O and H. Each energy is the difference of two self-consistent total energies, with and without the hole (ΔSCF). The hole is spherical and has no spin, and the rest of the core is frozen. The runs have no spin. The electron goes to the Fermi level. Our own classical correction, for a charge and its mirror image with the calculated dipole, takes out the repulsion of the hole's periodic images. Charges are Bader's, from critic2, and count the hole's own. They're only a rough guide to a shift, since a hole makes its atom's basin swell, and the border between two atoms of one element moves easily. So a species' gain of Bader electrons overstates what the hole draws from the slab, most of all where its atom is bonded to the surface. A bond here is a distance within about 0.4 Å of the sum of two covalent radii.", "scale": "The calculation gives only differences, so each functional is made to match one measured line of each element, which no shift depends on: O 1s at 539.9 eV in H2O gas (as given by Ozaki et al., 2016); Cu 2p3/2 at 932.7 eV from the Fermi level in copper (as given by the X-Ray Data Booklet).", "known_errors": "Our lab check was on faces of metals, clean and with atoms or small molecules. r²SCAN missed 19 measured shifts of the substrate's own top atoms by 0.07 eV on average, or 20% of their mean size (RPBE by 0.06 eV and PBEsol by 0.06 eV), and by 0.1 at most, and had the right sign in 15 of the 15 of 0.2 eV or more. It missed 34 binding energies by 0.20 eV on average, or 0.05% (RPBE by 0.26 eV and PBEsol by 0.27 eV), and by 0.7 at most. In a change of those from one species or surface to another it missed by 0.29 eV, or 23% of the changes' mean size. That met our own marks. On the molecules by which we chose the PAW files, r²SCAN's shifts differed on average from those of all-electron PySCF, whose whole core relaxes, by 0.03 eV for O (2%; 8 molecules; 0.05 eV in the final-state part alone) and 0.09 eV for Cu (16%; 3 molecules; 0.10 eV in the final-state part alone). In tests on Al, Cu or Ru, a line moved by 0.02 eV on average and 0.07 at most with the holes twice as far apart, at the same coverage (6 holes, in PBEsol); by 0.01 eV on average and 0.02 at most with a finer k-mesh (6 holes, in PBEsol); by 0.04 eV on average and 0.14 at most with a cutoff of 600 eV and exact projectors (6 holes, in r²SCAN). At the top of a tall species the holes' distance moved one by 0.11 eV. No thicker slab of a metal was tested. No shift of a surface species from a free molecule was checked against measurements, and such a one also has the error of the face's vacuum level. The lines are for this coverage, and include the field of the species in the other cells. In three PBEsol tests outside metals, a quarter of the coverage moved a line by 0.14 to 0.37 eV, or 14 to 27% of the species' change to the vacuum level. A line also depends on its structure: bonds 0.02 Å shorter moved one molecule's Hf 4f by 0.22 eV.", "substrate": {"about": "Its own lines are of a hole in a supercell of 64 atoms of the bulk crystal, at the slab's calculated lattice. The scales' crystals have lattices of their own, so even a pure metal's line can differ a little from the one that sets its scale.", "binding_energy_eV": {"Cu 2p3/2": {"r²SCAN": 932.8, "RPBE": 932.81, "PBEsol": 932.81}}, "clean_face's_work_function_eV": {"r²SCAN": 4.85, "RPBE": 4.61, "PBEsol": 4.92}, "work_function_with_the_species_in_r²SCAN_eV": 4.25}, "lines": [{"line": "O 1s", "atom": "O1", "which_is": "O in OH, bonded to H, and to 3 Cu of the surface", "atoms_like_it_with_itself": 1, "bond_lengths_ang": {"H": [0.96], "surface Cu": [1.98, 2.0, 2.0]}, "height_over_the_clean_face's_outermost_heavy_atom_ang": 1.3, "binding_energy_eV": {"r²SCAN": 531.15, "RPBE": 531.17, "PBEsol": 531.29}, "shifts": [{"from": "free H2O2's O bonded to H and O", "eV": {"r²SCAN": -4.87, "RPBE": -5.07, "PBEsol": -4.76}, "initial-state_part_in_r²SCAN_eV": -0.59, "final-state_part_in_r²SCAN_eV": -4.28}], "in_r²SCAN": {"bader_charge_without_and_with_the_hole_e": [-1.25, -0.89], "species'_gain_of_bader_electrons_with_the_hole": 0.48, "correction_for_the_hole's_images_already_included_eV": -0.01}}, {"line": "O 1s", "atom": "O2", "which_is": "O in OH, bonded to H, and to 2 Cu of the surface", "atoms_like_it_with_itself": 1, "bond_lengths_ang": {"H": [0.96], "surface Cu": [1.97, 1.98]}, "height_over_the_clean_face's_outermost_heavy_atom_ang": 1.5, "binding_energy_eV": {"r²SCAN": 530.54, "RPBE": 530.56, "PBEsol": 530.66}, "shifts": [{"from": "free H2O2's O bonded to H and O", "eV": {"r²SCAN": -5.49, "RPBE": -5.68, "PBEsol": -5.39}, "initial-state_part_in_r²SCAN_eV": -1.07, "final-state_part_in_r²SCAN_eV": -4.42}], "in_r²SCAN": {"bader_charge_without_and_with_the_hole_e": [-1.19, -0.82], "species'_gain_of_bader_electrons_with_the_hole": 0.48, "correction_for_the_hole's_images_already_included_eV": -0.01}}, {"line": "Cu 2p3/2", "atom": "Cu3", "which_is": "surface Cu bonded to 9 Cu, and to O of the species", "atoms_like_it_with_itself": 5, "bond_lengths_ang": {"Cu": "2.45 to 2.70", "species O": [1.98]}, "height_over_the_clean_face's_outermost_heavy_atom_ang": 0.0, "binding_energy_eV": {"r²SCAN": 932.4, "RPBE": 932.41, "PBEsol": 932.42}, "shifts": [{"from": "the substrate's own line", "eV": {"r²SCAN": -0.4, "RPBE": -0.4, "PBEsol": -0.39}, "initial-state_part_in_r²SCAN_eV": -0.42, "final-state_part_in_r²SCAN_eV": 0.02}], "in_r²SCAN": {"bader_charge_without_and_with_the_hole_e": [0.2, 0.69], "range_of_the_like_atoms'_initial-state_shifts_from_this_one_eV": [-0.16, 0.07], "correction_for_the_hole's_images_already_included_eV": 0.0}}], "agreement_of_the_functionals": {"shifts_whose_sign_they_agree_on": 3, "shifts_whose_sign_they_disagree_on": 0, "their_mean_span": "0.20 eV, or 6% of the shifts' mean size"}, "clean_face's_top_atoms'_binding_energies_in_r²SCAN_eV": ["Cu bonded to 9 Cu, 0.0 Å deep: 932.48", "Cu bonded to 12 Cu, 2.0 Å deep: 932.77"], "structure": {"about": "In Å, with z along the outward normal. The atoms with lines are numbered, and the rest of the species and the slab's nearest atoms follow.", "cell_ang": [[10.07, 0.0, 0.0], [-5.035, 8.721, 0.0], [0.0, 0.0, 19.0]], "atoms": ["O1 0.00 0.00 0.00", "O2 3.00 -0.29 0.22", "Cu3 0.00 -1.53 -1.26", "H 0.17 -0.01 0.95", "H 3.62 -0.60 0.89", "Cu 2.56 -1.52 -1.25", "Cu 3.82 0.78 -1.22", "Cu 1.28 0.84 -1.28", "Cu -1.34 0.80 -1.25", "Cu 0.01 -2.87 -3.32", "Cu -1.26 -3.63 -1.31", "Cu 1.27 -3.65 -1.31", "Cu -2.53 -1.45 -1.34", "Cu 1.28 -0.71 -3.30", "Cu -1.23 -0.70 -3.32", "Cu -4.99 -1.46 -1.35", "Cu 0.00 2.98 -1.34", "Cu 2.52 -2.87 -3.31", "Cu -2.51 -2.89 -3.34"]}, "run_times": ["the ground state of a slab in VASP, in PBEsol and then RPBE and then r²SCAN (68 atoms): 2,119 s on 16 vCPUs (AMD EPYC).", "a core hole of a slab in VASP, in PBEsol and then RPBE and then r²SCAN, 3 runs (68 atoms): 1,430 to 1,898 s each on 16 vCPUs (AMD EPYC, Intel Xeon)."]}